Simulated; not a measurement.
{"series": "O₂ molecules in amorphous InGaZnO₄ (cooled at 270 K/ps)", "what_changes": "the site", "about": "These values are gathered from the members' own records, and the series may have further members that aren't given here. A pair of members is compared in the methods that have both. The methods disagree on it if two put it in opposite orders, each by more than any stated margin, and it's otherwise too close to tell if one is within that margin. Signs are counted likewise. A percentage is null where the mean size is within the margin. Agreement between methods doesn't show that they're right.", "quantities": [{"quantity": "the barrier of the lowest hop found at charge 0 (O₂ moves to another place), in eV"}, {"quantity": "the level (0/−2) from the conduction edge, in eV", "methods_and_checks": ["Plane-wave PAW DFT in our DFT code, in periodic amorphous cells of about 72 metal atoms that a learned potential quenched and r²SCAN relaxed. r²SCAN found the structures, and the hybrids are single points there. DD-PBE0 has 1/ε∞ of exact exchange, and HISS is a double range-separated hybrid. Each site is an O that was chosen beside its cell's widest void. \"HSE06, relaxed\" is no single point, but has each structure converged again in HSE06. At each charge DFT relaxed starting structures about the site. Where a first round of those gave a form of the wanted sort, with an even number of electrons, a learned potential proposed more. The lowest form of that sort was taken, which needn't be the lowest in the cell. Where hops were searched, it then settled, step by step, into any lower minimum that it reaches with its charge kept, either over less than 0.2 eV or, if that minimum is no hop away, by a way no higher than its lowest hop. The film wasn't annealed about it. The two added O stay bonded: as a molecule at 0, a superoxide at −1 and a peroxide at −2. Unlike other even forms, the molecule was relaxed with spin, as a triplet, and has to keep at least 1.4 of its spin of 2 on its own atoms. Two separate added O may lie lower, and so may the charge −4, as two oxide ions. The first starts lay within about 3.5 Å of the chosen O, and were followed wherever they relaxed to. No dispersion correction was added, which would lower a molecule's energy in the film. Its turning and rattling are treated as harmonic vibrations, which is crude in a wide void. A formation energy has the Fermi level at the same method's conduction edge, counts O from ½O₂ at rest, and has Kumagai and Oba's correction for a charge's images. A level (q/q′) is the Fermi level at which those charges' lowest forms tie. Unless they say otherwise, levels are counted from the same method's conduction edge in the perfect cell, with its atoms at rest, so a positive one is in the band. The valence edge is that cell's highest filled level, and a level under it means that the holes would rather be in the band. Two charges' forms may lie at different places, and what is calculated from both then includes the energy of that move. A site that has no such form, as one that traps nothing, has no value. At 30 sites of ten such defects in three compositions, r²SCAN's search was repeated with up to twice the starts and other random shakes. Of their 55 forms, 51 kept their energy within 0.05 eV. The other four differed by 0.3 to 0.5 eV (20 to 35% of r²SCAN's mean gap), two each way, so a search can miss a lower form. In cells four times as large, relaxed again in r²SCAN at the lower cutoff and with no new search, 55 formation energies moved by 0.13 eV, and 39 levels by 0.12 (root mean squares; both about 9% of that gap). Those of charged added O, of two holes and of two trapped electrons moved by up to 0.5. At the same structures, 16 r²SCAN levels differed in VASP by 0.04 eV, and 47 formation energies by 0.08 (root mean squares; 3 and 6% of that gap). From each method's conduction edge, 27 two-electron levels of added O, and of N, F or Cl in an O's place, lay on average 0.60 eV higher in r²SCAN than in the RPA with G₀W₀'s edge, and 0.42 higher in HSE06 (20 and 14% of G₀W₀'s gap). DD-PBE0's and HISS's differed from the RPA's by 2 and 4% of it (root mean squares). No energy or level of this defect in an amorphous film was compared with a measurement, so those and their trends with composition are unchecked. We found no sound measured energy of a peroxide of In, Ga or Zn. In crystals, the enthalpies of making Li₂O₂, SrO₂ and BaO₂ from their metals' oxides and O₂ were compared with measured ones, at 298 K and with r²SCAN's harmonic modes. HSE06's were too high by 0.29 eV for each added O (a root mean square; 49% of their size), which misses our bar of 0.2 eV, DD-PBE0's by 49%, HISS's by 41% and r²SCAN's by 27%. HSE06's changes between metals were off by 17% of the measured changes, within our bar of 50%. HSE06's gap of amorphous InGaZnO₄ is 21% under measured ones, and DD-PBE0's and HISS's are 8 to 9% over."], "members": [{"member": "cell 1, site 74", "note": "One of its forms is shallow in r²SCAN.", "r²SCAN": -0.38, "HSE06": -0.58, "DD-PBE0": -0.99, "HSE06, relaxed": -0.59}, {"member": "cell 2, site 110", "r²SCAN": -0.35, "HSE06": -0.52, "DD-PBE0": -0.93, "HSE06, relaxed": -0.56}, {"member": "cell 3, site 101", "note": "Its charges' forms lie 3.0 Å apart.", "r²SCAN": -0.12, "HSE06": -0.24, "DD-PBE0": -0.65, "HSE06, relaxed": -0.27}, {"member": "cell 4, site 151", "note": "Its charges' forms lie 2.6 Å apart.", "r²SCAN": -0.54, "HSE06": -0.8, "DD-PBE0": -1.23, "HSE06, relaxed": -0.85}, {"member": "cell 5, site 120", "note": "One of its forms is shallow in r²SCAN.", "r²SCAN": -0.2, "HSE06": -0.42, "DD-PBE0": -0.84, "HSE06, relaxed": -0.46}, {"member": "cell 6, site 97", "note": "Its charges' forms lie 2.2 Å apart.", "r²SCAN": -0.54, "HSE06": -0.81, "DD-PBE0": -1.24, "HSE06, relaxed": -0.82}, {"member": "cell 7, site 122", "note": "Its charges' forms lie 3.4 Å apart.", "r²SCAN": -0.32, "HSE06": -0.5, "DD-PBE0": -0.91}, {"member": "cell 8, site 150", "r²SCAN": -0.46, "HSE06": -0.64, "DD-PBE0": -1.05, "HSE06, relaxed": -0.67}], "agreement": {"margin": 0.05, "all methods": {"on_each_member's_sign": {"agree": 8, "disagree": 0}, "on_each_pair's_order": {"agree": 22, "disagree": 0, "too_close_to_tell": 6}}, "HSE06 against r²SCAN": {"on_each_member's_sign": {"agree": 8, "disagree": 0}, "on_each_pair's_order": {"agree": 25, "disagree": 0, "too_close_to_tell": 3}, "mean_difference": -0.2, "mean_absolute_difference_as_percent_of_the_mean_size": 55.0, "mean_absolute_difference_in_changes_between_members_as_percent_of_their_mean_size": 32.2}, "DD-PBE0 against r²SCAN": {"on_each_member's_sign": {"agree": 8, "disagree": 0}, "on_each_pair's_order": {"agree": 25, "disagree": 0, "too_close_to_tell": 3}, "mean_difference": -0.616, "mean_absolute_difference_as_percent_of_the_mean_size": 169.4, "mean_absolute_difference_in_changes_between_members_as_percent_of_their_mean_size": 37.5}, "HSE06, relaxed against r²SCAN": {"on_each_member's_sign": {"agree": 7, "disagree": 0}, "on_each_pair's_order": {"agree": 19, "disagree": 0, "too_close_to_tell": 2}, "mean_difference": -0.233, "mean_absolute_difference_as_percent_of_the_mean_size": 62.9, "mean_absolute_difference_in_changes_between_members_as_percent_of_their_mean_size": 32.7}}}, {"quantity": "the level (0/−1) from the conduction edge, in eV", "methods_and_checks": ["Plane-wave PAW DFT in our DFT code, in periodic amorphous cells of about 72 metal atoms that a learned potential quenched and r²SCAN relaxed. r²SCAN found the structures, and the hybrids are single points there. DD-PBE0 has 1/ε∞ of exact exchange, and HISS is a double range-separated hybrid. Each site is an O that was chosen beside its cell's widest void. \"HSE06, relaxed\" is no single point, but has each structure converged again in HSE06. At each charge DFT relaxed starting structures about the site. Where a first round of those gave a form of the wanted sort, with an even number of electrons, a learned potential proposed more. The lowest form of that sort was taken, which needn't be the lowest in the cell. Where hops were searched, it then settled, step by step, into any lower minimum that it reaches with its charge kept, either over less than 0.2 eV or, if that minimum is no hop away, by a way no higher than its lowest hop. The film wasn't annealed about it. The two added O stay bonded: as a molecule at 0, a superoxide at −1 and a peroxide at −2. Unlike other even forms, the molecule was relaxed with spin, as a triplet, and has to keep at least 1.4 of its spin of 2 on its own atoms. Two separate added O may lie lower, and so may the charge −4, as two oxide ions. The first starts lay within about 3.5 Å of the chosen O, and were followed wherever they relaxed to. No dispersion correction was added, which would lower a molecule's energy in the film. Its turning and rattling are treated as harmonic vibrations, which is crude in a wide void. A formation energy has the Fermi level at the same method's conduction edge, counts O from ½O₂ at rest, and has Kumagai and Oba's correction for a charge's images. A level (q/q′) is the Fermi level at which those charges' lowest forms tie. Unless they say otherwise, levels are counted from the same method's conduction edge in the perfect cell, with its atoms at rest, so a positive one is in the band. The valence edge is that cell's highest filled level, and a level under it means that the holes would rather be in the band. Two charges' forms may lie at different places, and what is calculated from both then includes the energy of that move. A site that has no such form, as one that traps nothing, has no value. At 30 sites of ten such defects in three compositions, r²SCAN's search was repeated with up to twice the starts and other random shakes. Of their 55 forms, 51 kept their energy within 0.05 eV. The other four differed by 0.3 to 0.5 eV (20 to 35% of r²SCAN's mean gap), two each way, so a search can miss a lower form. In cells four times as large, relaxed again in r²SCAN at the lower cutoff and with no new search, 55 formation energies moved by 0.13 eV, and 39 levels by 0.12 (root mean squares; both about 9% of that gap). Those of charged added O, of two holes and of two trapped electrons moved by up to 0.5. At the same structures, 16 r²SCAN levels differed in VASP by 0.04 eV, and 47 formation energies by 0.08 (root mean squares; 3 and 6% of that gap). From each method's conduction edge, 27 two-electron levels of added O, and of N, F or Cl in an O's place, lay on average 0.60 eV higher in r²SCAN than in the RPA with G₀W₀'s edge, and 0.42 higher in HSE06 (20 and 14% of G₀W₀'s gap). DD-PBE0's and HISS's differed from the RPA's by 2 and 4% of it (root mean squares). No energy or level of this defect in an amorphous film was compared with a measurement, so those and their trends with composition are unchecked. We found no sound measured energy of a peroxide of In, Ga or Zn. In crystals, the enthalpies of making Li₂O₂, SrO₂ and BaO₂ from their metals' oxides and O₂ were compared with measured ones, at 298 K and with r²SCAN's harmonic modes. HSE06's were too high by 0.29 eV for each added O (a root mean square; 49% of their size), which misses our bar of 0.2 eV, DD-PBE0's by 49%, HISS's by 41% and r²SCAN's by 27%. HSE06's changes between metals were off by 17% of the measured changes, within our bar of 50%. HSE06's gap of amorphous InGaZnO₄ is 21% under measured ones, and DD-PBE0's and HISS's are 8 to 9% over."], "members": [{"member": "cell 1, site 74", "r²SCAN": -0.83, "HSE06": -1.07, "DD-PBE0": -1.48, "HSE06, relaxed": -1.06}, {"member": "cell 2, site 110", "r²SCAN": -0.53, "HSE06": -0.77, "DD-PBE0": -1.19, "HSE06, relaxed": -0.8}, {"member": "cell 3, site 101", "r²SCAN": -0.1, "HSE06": -0.24, "DD-PBE0": -0.67, "HSE06, relaxed": -0.28}, {"member": "cell 4, site 151", "note": "Its charges' forms lie 2.6 Å apart.", "r²SCAN": -0.48, "HSE06": -0.71, "DD-PBE0": -1.14, "HSE06, relaxed": -0.75}, {"member": "cell 5, site 120", "r²SCAN": -0.44, "HSE06": -0.68, "DD-PBE0": -1.1, "HSE06, relaxed": -0.71}, {"member": "cell 6, site 97", "note": "Its charges' forms lie 2.2 Å apart.", "r²SCAN": -0.71, "HSE06": -1.05, "DD-PBE0": -1.48, "HSE06, relaxed": -1.03}, {"member": "cell 7, site 122", "r²SCAN": -0.4, "HSE06": -0.6, "DD-PBE0": -1.02, "HSE06, relaxed": -0.64}, {"member": "cell 8, site 150", "r²SCAN": -0.75, "HSE06": -1.0, "DD-PBE0": -1.42, "HSE06, relaxed": -1.02}], "agreement": {"margin": 0.05, "all methods": {"on_each_member's_sign": {"agree": 8, "disagree": 0}, "on_each_pair's_order": {"agree": 21, "disagree": 1, "too_close_to_tell": 6}}, "HSE06 against r²SCAN": {"on_each_member's_sign": {"agree": 8, "disagree": 0}, "on_each_pair's_order": {"agree": 23, "disagree": 0, "too_close_to_tell": 5}, "mean_difference": -0.235, "mean_absolute_difference_as_percent_of_the_mean_size": 44.3, "mean_absolute_difference_in_changes_between_members_as_percent_of_their_mean_size": 21.8}, "DD-PBE0 against r²SCAN": {"on_each_member's_sign": {"agree": 8, "disagree": 0}, "on_each_pair's_order": {"agree": 23, "disagree": 0, "too_close_to_tell": 5}, "mean_difference": -0.657, "mean_absolute_difference_as_percent_of_the_mean_size": 124.1, "mean_absolute_difference_in_changes_between_members_as_percent_of_their_mean_size": 21.8}, "HSE06, relaxed against r²SCAN": {"on_each_member's_sign": {"agree": 8, "disagree": 0}, "on_each_pair's_order": {"agree": 22, "disagree": 0, "too_close_to_tell": 6}, "mean_difference": -0.256, "mean_absolute_difference_as_percent_of_the_mean_size": 48.3, "mean_absolute_difference_in_changes_between_members_as_percent_of_their_mean_size": 16.5}}}, {"quantity": "the level (−1/−2) from the conduction edge, in eV", "methods_and_checks": ["Plane-wave PAW DFT in our DFT code, in periodic amorphous cells of about 72 metal atoms that a learned potential quenched and r²SCAN relaxed. r²SCAN found the structures, and the hybrids are single points there. DD-PBE0 has 1/ε∞ of exact exchange, and HISS is a double range-separated hybrid. Each site is an O that was chosen beside its cell's widest void. \"HSE06, relaxed\" is no single point, but has each structure converged again in HSE06. At each charge DFT relaxed starting structures about the site. Where a first round of those gave a form of the wanted sort, with an even number of electrons, a learned potential proposed more. The lowest form of that sort was taken, which needn't be the lowest in the cell. Where hops were searched, it then settled, step by step, into any lower minimum that it reaches with its charge kept, either over less than 0.2 eV or, if that minimum is no hop away, by a way no higher than its lowest hop. The film wasn't annealed about it. The two added O stay bonded: as a molecule at 0, a superoxide at −1 and a peroxide at −2. Unlike other even forms, the molecule was relaxed with spin, as a triplet, and has to keep at least 1.4 of its spin of 2 on its own atoms. Two separate added O may lie lower, and so may the charge −4, as two oxide ions. The first starts lay within about 3.5 Å of the chosen O, and were followed wherever they relaxed to. No dispersion correction was added, which would lower a molecule's energy in the film. Its turning and rattling are treated as harmonic vibrations, which is crude in a wide void. A formation energy has the Fermi level at the same method's conduction edge, counts O from ½O₂ at rest, and has Kumagai and Oba's correction for a charge's images. A level (q/q′) is the Fermi level at which those charges' lowest forms tie. Unless they say otherwise, levels are counted from the same method's conduction edge in the perfect cell, with its atoms at rest, so a positive one is in the band. The valence edge is that cell's highest filled level, and a level under it means that the holes would rather be in the band. Two charges' forms may lie at different places, and what is calculated from both then includes the energy of that move. A site that has no such form, as one that traps nothing, has no value. At 30 sites of ten such defects in three compositions, r²SCAN's search was repeated with up to twice the starts and other random shakes. Of their 55 forms, 51 kept their energy within 0.05 eV. The other four differed by 0.3 to 0.5 eV (20 to 35% of r²SCAN's mean gap), two each way, so a search can miss a lower form. In cells four times as large, relaxed again in r²SCAN at the lower cutoff and with no new search, 55 formation energies moved by 0.13 eV, and 39 levels by 0.12 (root mean squares; both about 9% of that gap). Those of charged added O, of two holes and of two trapped electrons moved by up to 0.5. At the same structures, 16 r²SCAN levels differed in VASP by 0.04 eV, and 47 formation energies by 0.08 (root mean squares; 3 and 6% of that gap). From each method's conduction edge, 27 two-electron levels of added O, and of N, F or Cl in an O's place, lay on average 0.60 eV higher in r²SCAN than in the RPA with G₀W₀'s edge, and 0.42 higher in HSE06 (20 and 14% of G₀W₀'s gap). DD-PBE0's and HISS's differed from the RPA's by 2 and 4% of it (root mean squares). No energy or level of this defect in an amorphous film was compared with a measurement, so those and their trends with composition are unchecked. We found no sound measured energy of a peroxide of In, Ga or Zn. In crystals, the enthalpies of making Li₂O₂, SrO₂ and BaO₂ from their metals' oxides and O₂ were compared with measured ones, at 298 K and with r²SCAN's harmonic modes. HSE06's were too high by 0.29 eV for each added O (a root mean square; 49% of their size), which misses our bar of 0.2 eV, DD-PBE0's by 49%, HISS's by 41% and r²SCAN's by 27%. HSE06's changes between metals were off by 17% of the measured changes, within our bar of 50%. HSE06's gap of amorphous InGaZnO₄ is 21% under measured ones, and DD-PBE0's and HISS's are 8 to 9% over."], "members": [{"member": "cell 1, site 74", "note": "One of its forms is shallow in r²SCAN.", "r²SCAN": 0.08, "HSE06": -0.09, "DD-PBE0": -0.5, "HSE06, relaxed": -0.13}, {"member": "cell 2, site 110", "r²SCAN": -0.18, "HSE06": -0.27, "DD-PBE0": -0.67, "HSE06, relaxed": -0.31}, {"member": "cell 3, site 101", "note": "Its charges' forms lie 2.2 Å apart.", "r²SCAN": -0.15, "HSE06": -0.23, "DD-PBE0": -0.63, "HSE06, relaxed": -0.26}, {"member": "cell 4, site 151", "r²SCAN": -0.6, "HSE06": -0.89, "DD-PBE0": -1.31, "HSE06, relaxed": -0.94}, {"member": "cell 5, site 120", "note": "One of its forms is shallow in r²SCAN.", "r²SCAN": 0.03, "HSE06": -0.16, "DD-PBE0": -0.57, "HSE06, relaxed": -0.2}, {"member": "cell 6, site 97", "r²SCAN": -0.36, "HSE06": -0.58, "DD-PBE0": -1.0, "HSE06, relaxed": -0.62}, {"member": "cell 7, site 122", "note": "Its charges' forms lie 3.3 Å apart.", "r²SCAN": -0.25, "HSE06": -0.4, "DD-PBE0": -0.79}, {"member": "cell 8, site 150", "r²SCAN": -0.18, "HSE06": -0.29, "DD-PBE0": -0.67, "HSE06, relaxed": -0.32}], "agreement": {"margin": 0.05, "all methods": {"on_each_member's_sign": {"agree": 6, "disagree": 1, "too_close_to_tell": 1}, "on_each_pair's_order": {"agree": 21, "disagree": 0, "too_close_to_tell": 7}}, "HSE06 against r²SCAN": {"on_each_member's_sign": {"agree": 6, "disagree": 1, "too_close_to_tell": 1}, "on_each_pair's_order": {"agree": 24, "disagree": 0, "too_close_to_tell": 4}, "mean_difference": -0.163, "mean_absolute_difference_as_percent_of_the_mean_size": 71.0, "mean_absolute_difference_in_changes_between_members_as_percent_of_their_mean_size": 34.0}, "DD-PBE0 against r²SCAN": {"on_each_member's_sign": {"agree": 6, "disagree": 1, "too_close_to_tell": 1}, "on_each_pair's_order": {"agree": 24, "disagree": 0, "too_close_to_tell": 4}, "mean_difference": -0.566, "mean_absolute_difference_as_percent_of_the_mean_size": 247.5, "mean_absolute_difference_in_changes_between_members_as_percent_of_their_mean_size": 38.9}, "HSE06, relaxed against r²SCAN": {"on_each_member's_sign": {"agree": 5, "disagree": 1, "too_close_to_tell": 1}, "on_each_pair's_order": {"agree": 17, "disagree": 0, "too_close_to_tell": 4}, "mean_difference": -0.203, "mean_absolute_difference_as_percent_of_the_mean_size": 89.9, "mean_absolute_difference_in_changes_between_members_as_percent_of_their_mean_size": 36.5}}}, {"quantity": "the correlation energy U, which is the second electron's level less the first's, in eV", "methods_and_checks": ["Plane-wave PAW DFT in our DFT code, in periodic amorphous cells of about 72 metal atoms that a learned potential quenched and r²SCAN relaxed. r²SCAN found the structures, and the hybrids are single points there. DD-PBE0 has 1/ε∞ of exact exchange, and HISS is a double range-separated hybrid. Each site is an O that was chosen beside its cell's widest void. \"HSE06, relaxed\" is no single point, but has each structure converged again in HSE06. At each charge DFT relaxed starting structures about the site. Where a first round of those gave a form of the wanted sort, with an even number of electrons, a learned potential proposed more. The lowest form of that sort was taken, which needn't be the lowest in the cell. Where hops were searched, it then settled, step by step, into any lower minimum that it reaches with its charge kept, either over less than 0.2 eV or, if that minimum is no hop away, by a way no higher than its lowest hop. The film wasn't annealed about it. The two added O stay bonded: as a molecule at 0, a superoxide at −1 and a peroxide at −2. Unlike other even forms, the molecule was relaxed with spin, as a triplet, and has to keep at least 1.4 of its spin of 2 on its own atoms. Two separate added O may lie lower, and so may the charge −4, as two oxide ions. The first starts lay within about 3.5 Å of the chosen O, and were followed wherever they relaxed to. No dispersion correction was added, which would lower a molecule's energy in the film. Its turning and rattling are treated as harmonic vibrations, which is crude in a wide void. A formation energy has the Fermi level at the same method's conduction edge, counts O from ½O₂ at rest, and has Kumagai and Oba's correction for a charge's images. A level (q/q′) is the Fermi level at which those charges' lowest forms tie. Unless they say otherwise, levels are counted from the same method's conduction edge in the perfect cell, with its atoms at rest, so a positive one is in the band. The valence edge is that cell's highest filled level, and a level under it means that the holes would rather be in the band. Two charges' forms may lie at different places, and what is calculated from both then includes the energy of that move. A site that has no such form, as one that traps nothing, has no value. At 30 sites of ten such defects in three compositions, r²SCAN's search was repeated with up to twice the starts and other random shakes. Of their 55 forms, 51 kept their energy within 0.05 eV. The other four differed by 0.3 to 0.5 eV (20 to 35% of r²SCAN's mean gap), two each way, so a search can miss a lower form. In cells four times as large, relaxed again in r²SCAN at the lower cutoff and with no new search, 55 formation energies moved by 0.13 eV, and 39 levels by 0.12 (root mean squares; both about 9% of that gap). Those of charged added O, of two holes and of two trapped electrons moved by up to 0.5. At the same structures, 16 r²SCAN levels differed in VASP by 0.04 eV, and 47 formation energies by 0.08 (root mean squares; 3 and 6% of that gap). From each method's conduction edge, 27 two-electron levels of added O, and of N, F or Cl in an O's place, lay on average 0.60 eV higher in r²SCAN than in the RPA with G₀W₀'s edge, and 0.42 higher in HSE06 (20 and 14% of G₀W₀'s gap). DD-PBE0's and HISS's differed from the RPA's by 2 and 4% of it (root mean squares). No energy or level of this defect in an amorphous film was compared with a measurement, so those and their trends with composition are unchecked. We found no sound measured energy of a peroxide of In, Ga or Zn. In crystals, the enthalpies of making Li₂O₂, SrO₂ and BaO₂ from their metals' oxides and O₂ were compared with measured ones, at 298 K and with r²SCAN's harmonic modes. HSE06's were too high by 0.29 eV for each added O (a root mean square; 49% of their size), which misses our bar of 0.2 eV, DD-PBE0's by 49%, HISS's by 41% and r²SCAN's by 27%. HSE06's changes between metals were off by 17% of the measured changes, within our bar of 50%. HSE06's gap of amorphous InGaZnO₄ is 21% under measured ones, and DD-PBE0's and HISS's are 8 to 9% over."], "members": [{"member": "cell 1, site 74", "note": "One of its forms is shallow in r²SCAN.", "r²SCAN": 0.91, "HSE06": 0.98, "DD-PBE0": 0.99, "HSE06, relaxed": 0.93}, {"member": "cell 2, site 110", "r²SCAN": 0.36, "HSE06": 0.51, "DD-PBE0": 0.52, "HSE06, relaxed": 0.49}, {"member": "cell 3, site 101", "note": "Its charges' forms lie up to 3.0 Å apart.", "r²SCAN": -0.05, "HSE06": 0.01, "DD-PBE0": 0.04, "HSE06, relaxed": 0.03}, {"member": "cell 4, site 151", "note": "Its charges' forms lie up to 2.6 Å apart.", "r²SCAN": -0.11, "HSE06": -0.18, "DD-PBE0": -0.17, "HSE06, relaxed": -0.19}, {"member": "cell 5, site 120", "note": "One of its forms is shallow in r²SCAN.", "r²SCAN": 0.47, "HSE06": 0.52, "DD-PBE0": 0.53, "HSE06, relaxed": 0.51}, {"member": "cell 6, site 97", "note": "Its charges' forms lie up to 2.2 Å apart.", "r²SCAN": 0.35, "HSE06": 0.47, "DD-PBE0": 0.48, "HSE06, relaxed": 0.41}, {"member": "cell 7, site 122", "note": "Its charges' forms lie up to 3.4 Å apart.", "r²SCAN": 0.15, "HSE06": 0.2, "DD-PBE0": 0.23}, {"member": "cell 8, site 150", "r²SCAN": 0.56, "HSE06": 0.71, "DD-PBE0": 0.75, "HSE06, relaxed": 0.69}], "agreement": {"margin": 0.05, "all methods": {"on_each_member's_sign": {"agree": 7, "disagree": 0, "too_close_to_tell": 1}, "on_each_pair's_order": {"agree": 25, "disagree": 0, "too_close_to_tell": 3}}, "HSE06 against r²SCAN": {"on_each_member's_sign": {"agree": 7, "disagree": 0, "too_close_to_tell": 1}, "on_each_pair's_order": {"agree": 25, "disagree": 0, "too_close_to_tell": 3}, "mean_difference": 0.0725, "mean_absolute_difference_as_percent_of_the_mean_size": 24.3, "mean_absolute_difference_in_changes_between_members_as_percent_of_their_mean_size": 20.3}, "DD-PBE0 against r²SCAN": {"on_each_member's_sign": {"agree": 7, "disagree": 0, "too_close_to_tell": 1}, "on_each_pair's_order": {"agree": 25, "disagree": 0, "too_close_to_tell": 3}, "mean_difference": 0.0912, "mean_absolute_difference_as_percent_of_the_mean_size": 28.7, "mean_absolute_difference_in_changes_between_members_as_percent_of_their_mean_size": 21.6}, "HSE06, relaxed against r²SCAN": {"on_each_member's_sign": {"agree": 6, "disagree": 0, "too_close_to_tell": 1}, "on_each_pair's_order": {"agree": 19, "disagree": 0, "too_close_to_tell": 2}, "mean_difference": 0.0543, "mean_absolute_difference_as_percent_of_the_mean_size": 19.2, "mean_absolute_difference_in_changes_between_members_as_percent_of_their_mean_size": 20.2}}}, {"quantity": "the formation energy at charge 0, in eV"}, {"quantity": "the formation energy at charge −1, in eV"}, {"quantity": "the formation energy at charge −2, in eV"}]}